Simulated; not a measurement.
{"material": "monolayer MoS₂ on Os(0001)", "family": "contacts to monolayer semiconductors", "design": {"channel": "MoS2", "contact": "Os", "face": null}, "system": "monolayer MoS₂ on Os(0001)", "channel": "MoS₂", "contact": "Os", "contact_structure": "hcp", "contact_face": "(0001)", "method": "One unstrained sheet on a slab of the contact, relaxed in r²SCAN+rVV10 by our DFT code, with 0.1 eV of Gaussian smearing, from a structure that the learned potential PET-MAD had chosen and relaxed. The free sheet's HSE06 band edges, with spin–orbit shifts from r²SCAN in VASP, are placed by the electrostatic potential at the sheet's innermost atoms. The values are the cells' weighted mean.", "check_against_measurements": {"summary": "Against published spectra of 18 monolayers on clean conductors (such as those of Bruix et al.), hole barriers were 0.20 eV off (root mean square, and 0.64 at worst), and the change from one channel to another 0.13 eV off, while three monolayer transistors' electron barriers (Xing et al. and Liu et al.) were 0.16 to 0.63 eV under the calculated ones. The change from one contact to another is much less sure: in those spectra it was 0.23 eV off, no better than predicting no change (0.20), and in devices, mostly of thicker flakes that were calculated as one sheet, it was 0.34 eV off against 0.42, a gain that rests on one laboratory's series, with only 5 of 14 large calculated changes measured at half their size or more. One more measured contact gave no result, as its relaxation didn't settle. A later comparison, with one spectrum each of MoSSe, WSSe, PtTe₂, phosphorene, arsenene and PbI₂ (such as that of Sakano et al.), was worse: their hole barriers were 0.38 eV off (0.73 for phosphorene), and a change of channel 0.41 eV, against 0.73 for predicting none. Beyond those, only the dichalcogenides of Mo and W, PtSe₂, InSe and GaSe were compared. The other properties, the metallic compounds and most of the other contacts weren't.", "properties": {"electron barrier": {"bar": "missed, with an error of 0.23 eV in a change of contact in spectra, against 0.20 for predicting no change, though it met the bar in devices and, over all the spectra, for a change of channel", "least_change_taken_as_resolved": "0.45 eV"}, "hole barrier": {"bar": "missed, with an error of 0.23 eV in a change of contact in spectra, against 0.20 for predicting no change, though it met the bar in devices and, over all the spectra, for a change of channel", "least_change_taken_as_resolved": "0.45 eV"}}, "failed": {"a barrier's change between two contacts, against spectra": "an error in a change of 0.23 eV, against a bar of 0.40 and 0.20 for predicting no change, though it beat that against devices"}}, "limits": "This is an ideal, clean and static contact to an undoped sheet, unlike a metal that is evaporated straight onto one. The free sheet's edges are moved rigidly, which leaves out the contact's screening of the gap and the mixing of their states. Barriers read from transistors can be far lower. Only pure Fe, Co and Ni have spin, and no charge density wave is looked for, though a contact's free top layer can relax into one. The sheet can shift one thin slab's work function by up to about 0.3 eV.", "caution": "Some of these results are doubtful; see the notes after them.", "definitions": "The electron barrier is the sheet's conduction edge less the Fermi level, and the hole barrier the Fermi level less its valence edge. The spacing is between the two facing planes of atoms. The work of separation parts the two without letting either relax.", "free_sheet": {"structure": "2H", "lattice_A": [3.172, 3.172], "ionisation_energy_eV": 6.305, "electron_affinity_eV": 4.228}, "values": {"electron_barrier_eV": 0.631, "hole_barrier_eV": 1.446, "work_function_of_slab_underside_eV": 5.451, "vacuum_level_change_on_adding_sheet_eV": -0.635, "rigid_work_of_separation_J_per_m2": 1.627, "spacing_between_outer_planes_A": 2.321}, "cells": [{"contact_thickness": "5 planes", "contact_strains": [0.0059, 0.0059], "area_A2": 26.15, "weight": 0.5, "values": {"electron_barrier_eV": 0.645, "hole_barrier_eV": 1.433, "work_function_of_slab_underside_eV": 5.447, "vacuum_level_change_on_adding_sheet_eV": -0.626, "rigid_work_of_separation_J_per_m2": 1.674, "spacing_between_outer_planes_A": 2.315}, "largest_force_eV_per_A": 0.039, "structure_from_learned_potential": {"cell_A": [[0.0, 5.495, 0.0], [-4.758, -2.747, 0.0], [0.0, 0.0, 28.012]], "symbols": ["Mo", "S", "S", "Mo", "S", "S", "Mo", "S", "S", "Os", "Os", "Os", "Os", "Os", "Os", "Os", "Os", "Os", "Os", "Os", "Os", "Os", "Os", "Os", "Os", "Os", "Os", "Os", "Os"], "positions_A": [[-7.932, 2.748, 19.471], [-7.962, 4.596, 21.011], [-7.843, 4.53, 17.871], [-4.761, 2.747, 19.404], [-4.761, 4.547, 21.01], [-4.762, 4.682, 17.871], [-6.349, 5.496, 19.47], [-6.319, 7.343, 21.012], [-6.433, 7.273, 17.871], [0.004, 2.675, 15.549], [-2.444, 1.407, 15.549], [0.002, 0.001, 15.478], [-2.318, -1.332, 15.548], [-3.965, -1.374, 13.44], [-1.586, 0.0, 13.44], [-3.965, 1.374, 13.44], [-1.586, 2.747, 13.44], [0.0, 2.747, 11.261], [-2.379, 1.374, 11.261], [0.0, 0.0, 11.261], [-2.379, -1.374, 11.261], [-3.965, -1.374, 9.082], [-1.586, 0.0, 9.082], [-3.965, 1.374, 9.082], [-1.586, 2.747, 9.082], [0.0, 2.747, 7.0], [-2.379, 1.374, 7.0], [0.0, 0.0, 7.0], [-2.379, -1.374, 7.0]]}, "structure_after_dft": {"cell_A": [[0.0, 5.495, 0.0], [-4.758, -2.747, 0.0], [0.0, 0.0, 28.012]], "symbols": ["Mo", "S", "S", "Mo", "S", "S", "Mo", "S", "S", "Os", "Os", "Os", "Os", "Os", "Os", "Os", "Os", "Os", "Os", "Os", "Os", "Os", "Os", "Os", "Os", "Os", "Os", "Os", "Os"], "positions_A": [[-7.933, 2.747, 19.445], [-7.964, 4.598, 20.958], [-7.829, 4.524, 17.822], [-4.76, 2.747, 19.33], [-4.762, 4.542, 20.958], [-4.764, 4.695, 17.822], [-6.346, 5.494, 19.443], [-6.314, 7.343, 20.958], [-6.445, 7.263, 17.823], [0.014, 2.661, 15.525], [-2.461, 1.403, 15.524], [-0.001, -0.001, 15.456], [-2.314, -1.319, 15.525], [-3.965, -1.374, 13.435], [-1.586, 0.0, 13.435], [-3.965, 1.374, 13.435], [-1.586, 2.747, 13.435], [0.0, 2.747, 11.265], [-2.379, 1.374, 11.265], [0.0, 0.0, 11.265], [-2.379, -1.374, 11.265], [-3.965, -1.374, 9.093], [-1.586, 0.0, 9.093], [-3.965, 1.374, 9.093], [-1.586, 2.747, 9.093], [0.0, 2.747, 7.038], [-2.379, 1.374, 7.038], [0.0, 0.0, 7.038], [-2.379, -1.374, 7.038]]}}, {"contact_thickness": "6 planes", "contact_strains": [0.0059, 0.0059], "area_A2": 26.15, "weight": 0.5, "values": {"electron_barrier_eV": 0.618, "hole_barrier_eV": 1.46, "work_function_of_slab_underside_eV": 5.454, "vacuum_level_change_on_adding_sheet_eV": -0.644, "rigid_work_of_separation_J_per_m2": 1.579, "spacing_between_outer_planes_A": 2.327}, "largest_force_eV_per_A": 0.034, "structure_from_learned_potential": {"cell_A": [[0.0, 5.495, 0.0], [-4.758, -2.747, 0.0], [0.0, 0.0, 30.173]], "symbols": ["Mo", "S", "S", "Mo", "S", "S", "Mo", "S", "S", "Os", "Os", "Os", "Os", "Os", "Os", "Os", "Os", "Os", "Os", "Os", "Os", "Os", "Os", "Os", "Os", "Os", "Os", "Os", "Os", "Os", "Os", "Os", "Os"], "positions_A": [[-3.175, 0.0, 21.633], [-3.205, 1.848, 23.173], [-3.086, 1.783, 20.032], [-0.004, -0.0, 21.565], [-0.004, 1.8, 23.172], [-0.005, 1.935, 20.033], [-1.592, 2.749, 21.632], [-1.562, 4.596, 23.173], [-1.676, 4.525, 20.032], [0.004, 2.675, 17.71], [-2.445, 1.407, 17.71], [0.002, 0.0, 17.639], [-2.318, -1.332, 17.709], [-3.965, -1.374, 15.602], [-1.586, 0.0, 15.602], [-3.965, 1.374, 15.602], [-1.586, 2.747, 15.602], [0.0, 2.747, 13.419], [-2.379, 1.374, 13.419], [0.0, 0.0, 13.419], [-2.379, -1.374, 13.419], [-3.965, -1.374, 11.264], [-1.586, 0.0, 11.264], [-3.965, 1.374, 11.264], [-1.586, 2.747, 11.264], [0.0, 2.747, 9.081], [-2.379, 1.374, 9.081], [0.0, 0.0, 9.081], [-2.379, -1.374, 9.081], [-3.965, -1.374, 7.0], [-1.586, 0.0, 7.0], [-3.965, 1.374, 7.0], [-1.586, 2.747, 7.0]]}, "structure_after_dft": {"cell_A": [[0.0, 5.495, 0.0], [-4.758, -2.747, 0.0], [0.0, 0.0, 30.173]], "symbols": ["Mo", "S", "S", "Mo", "S", "S", "Mo", "S", "S", "Os", "Os", "Os", "Os", "Os", "Os", "Os", "Os", "Os", "Os", "Os", "Os", "Os", "Os", "Os", "Os", "Os", "Os", "Os", "Os", "Os", "Os", "Os", "Os"], "positions_A": [[-3.173, 0.0, 21.602], [-3.202, 1.847, 23.124], [-3.075, 1.783, 19.986], [-0.0, 0.0, 21.504], [0.001, 1.799, 23.125], [-0.007, 1.941, 19.986], [-1.587, 2.748, 21.606], [-1.559, 4.597, 23.125], [-1.678, 4.519, 19.986], [0.012, 2.665, 17.673], [-2.456, 1.404, 17.673], [-0.0, -0.0, 17.616], [-2.314, -1.322, 17.673], [-3.965, -1.374, 15.582], [-1.586, 0.0, 15.582], [-3.965, 1.374, 15.582], [-1.586, 2.747, 15.582], [0.0, 2.747, 13.443], [-2.379, 1.374, 13.443], [0.0, 0.0, 13.443], [-2.379, -1.374, 13.443], [-3.965, -1.374, 11.252], [-1.586, 0.0, 11.252], [-3.965, 1.374, 11.252], [-1.586, 2.747, 11.252], [0.0, 2.747, 9.109], [-2.379, 1.374, 9.109], [0.0, 0.0, 9.109], [-2.379, -1.374, 9.109], [-3.965, -1.374, 7.045], [-1.586, 0.0, 7.045], [-3.965, 1.374, 7.045], [-1.586, 2.747, 7.045]]}}], "notes_on_the_results": {"notes": ["the sheet is chemically bound, by over 1 J/m², so mixed states may lie in its gap, and the barriers only say where the free sheet's edges would lie"]}, "run_times": ["starting structure from the learned potential PET-MAD, 2 runs (29 to 33 atoms): 32 to 35 s each on 16 vCPUs (AMD EPYC, Intel Xeon).", "r²SCAN+rVV10 relaxation in our DFT code, 2 runs (29 to 33 atoms): 65 to 85 s each on 16 vCPUs (AMD EPYC).", "r²SCAN+rVV10 single point in our DFT code, 2 runs (29 to 33 atoms): 102 to 125 s each on 16 vCPUs (AMD EPYC, Intel Xeon).", "r²SCAN+rVV10 single points on the whole and its two parts in our DFT code, 2 runs (29 to 33 atoms): 49 to 93 s each on 16 vCPUs (AMD EPYC, Intel Xeon)."]}